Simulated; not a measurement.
{"formula": "ErZrSb", "space_group": "I4/mmm", "property": "electric field gradients and quadrupole couplings", "method": {"name": "r²SCAN", "program": "our DFT code", "known_error": "In our tests on 74 crystals, none a known magnet or with a U, 83 quadrupole couplings lay typically 10% from the measured ones, but small ones can be far off, and in four salts with nearly degenerate d orbitals Fe's Mössbauer splittings were mostly 1.6 to 3 times too large."}, "notes": ["The gradients are for atoms at rest. Vzz is the tensor's principal value of largest size. A coupling is the size of eQVzz/h, for the isotope's tabulated quadrupole moment Q (Stone, IAEA, INDC(NDS)-0833, 2021).", "Spin–orbit coupling is left out, which can move the gradients at and beside Sb. In our tests it moved some heavy elements' by next to nothing, and Bi's in Bi₂Se₃ by over half.", "The gradients are those of the magnetic state, whose order, uneven filling of the orbitals or slight distortion can give a site a gradient or an asymmetry that the structure's symmetry forbids. Where it makes a site's atoms differ, the largest is given. An NQR line leaves out the hyperfine field of that order, which would split it.", "In our tests on five metals of lanthanides with 4f in the core, each relaxed in both codes, our DFT code's and VASP's gradients at atoms other than the lanthanide and Pt differed by up to a quarter, and small ones and their asymmetries by more.", "Any hyperfine field from the 4f moments of Er is left out.", "The remaining notes are on the crystal's structure and ground state.", "Er is calculated as trivalent, with its 4f electrons held in the core, so their moment and levels are left out. Its PAW file is pslibrary's, regenerated with an added f projector that was set by agreement with VASP.", "The ground state's values with spin–orbit coupling are our DFT code's without it, plus the changes that VASP finds in r²SCAN, since our DFT code can't add it with our PAW files that hold 4f electrons in the core."], "caution": "Some of these results are doubtful; see the notes after them.", "values": {"sites": {"Er": {"Vzz_1e21_V_per_m2": null}, "Zr": {"Vzz_1e21_V_per_m2": -2.03, "asymmetry": 0.72, "isotope": "91Zr", "quadrupole_coupling_size_MHz": 8.62, "highest_NQR_line_MHz": 2.39}, "Sb": {"Vzz_1e21_V_per_m2": 1.99, "asymmetry": 0.0, "Vzz_axis": "along c (towards a neighbouring Er)", "isotope": "121Sb", "quadrupole_coupling_size_MHz": 26.1, "highest_NQR_line_MHz": 7.82}}}, "structure": {"cell": {"a": 4.252, "c": 16.484}, "sites": [["Er", "4e", 0, 0, 0.1761], ["Zr", "4c", 0, 0.5, 0], ["Sb", "4e", 0, 0, 0.3655]], "relaxed_in": "r²SCAN", "starting_structure": "a calculated one from the Materials Project"}, "ground_state": {"method": "r²SCAN", "program": "our DFT code", "energy_above_hull_meV_per_atom": 0, "magnetic_order_without_4f_moments": "ferromagnetic", "kind_of_order_is_decided_in_this_method": false}, "notes_on_the_results": {"notes": ["In 10²¹ V/m², Vzz comes out as −8.65 (asymmetry 0.00) at Er. That isn't given as a value, since the 4f electrons are frozen as a round shell, which leaves out their own gradient.", "By Löwdin's projections, Sb's p orbital along the axis of Vzz holds 1.27 electrons, and the two across it 1.27 each on average. These counts move charge from anions to cations, so they compare only between sites with like neighbours, and to about 0.03 electron. In our tests an imbalance of under 0.2 electron followed the gradient poorly.", "At Zr, a coarser mesh of k-points may change the gradient by up to a quarter, or by 0.04 × 10²¹ V/m² where it is small.", "The remaining notes are on the crystal's structure and ground state.", "The magnetic order is undecided, since the lowest states are too close to rank with confidence. DFT often gives a metal weak moments, outside its 4f shells, that the real one lacks, so this one's may not be real."]}, "run_times": {"this_property": ["Our DFT code, r²SCAN single point with electric field gradients, 2 runs (6 atoms, spin-polarised): 35 s (1,600 k-points) and 51 s (2,700 k-points) on 16 vCPUs (AMD EPYC).", "Our DFT code, r²SCAN single point (6 atoms, 576 k-points, spin-polarised): 38 s on 4 vCPUs (AMD EPYC).", "Together these used 25 vCPU-minutes."]}}